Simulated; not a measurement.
{"formula": "BaSrMgSbAs", "space_group": "Cmc2_1", "property": "Mössbauer parameters", "of": {"nucleus": "121Sb"}, "method": {"name": "r²SCAN+rVV10", "program": "dft", "known_error": "In our tests its isomer shifts missed 16 measured ones by 0.5 mm/s on average, and its quadrupole couplings missed 83 measured ones of various elements, three of them Sb's, by 10% in the median."}, "notes": ["The parameters are for atoms at rest. Velocities are for the γ ray of 37.13 keV. The coupling is eQVzz, for the ground level's tabulated quadrupole moment Q of −543 mb (Stone, IAEA, INDC(NDS)-0833, 2021).", "The isomer shift is against InSb, from the density at the nucleus by a straight line that is fitted to the measured shifts of 16 sites. In our tests that line put InSb itself at +0.47 mm/s, and not at zero. How well it ranks similar crystals hasn't been tested.", "Spin–orbit coupling is left out, which can move the gradients at and beside Sb. In our tests it moved some heavy elements' by next to nothing, and Bi's in Bi₂Se₃ by over half.", "The remaining notes are on the crystal's structure and ground state.", "The gap in r²SCAN+rVV10 is typically 20 to 30% too narrow, by our tests.", "With spin–orbit coupling a gap in r²SCAN+rVV10 is usually too narrow, so it needn't be nearer the real one than the gap without."], "structure": {"cell": {"a": 4.671, "b": 17.313, "c": 8.211}, "sites": [["Ba", "4a", 0, 0.039, 0], ["Sr", "4a", 0, 0.196, 0.322], ["Mg", "4a", 0, 0.4071, 0.1365], ["Sb", "4a", 0, 0.1774, 0.7143], ["As", "4a", 0, 0.4429, 0.8014]], "relaxed_in": "r²SCAN+rVV10", "starting_structure": "a calculated one from the Open Quantum Materials Database"}, "values": {"sites": {"Sb": {"isomer_shift_mm_per_s": 1.34, "quadrupole_coupling_mm_per_s": 3.61, "Vzz_1e21_V_per_m2": -8.24, "asymmetry": 0.06, "Vzz_axis": "at 86° to its shortest bond (to Mg)"}}}, "ground_state": {"method": "r²SCAN+rVV10", "program": "dft", "energy_above_hull_meV_per_atom": 80, "magnetic_order": "none"}, "notes_on_the_results": {"notes": ["By Löwdin's projections, Sb's valence shell holds 1.57 s and 4.34 p electrons, of which the p orbital along the axis of Vzz holds 1.45 electrons, and the two across it 1.44 each on average. These counts move charge from anions to cations, so they compare only between sites with like neighbours, and to about 0.03 electron. In our tests an imbalance of under 0.2 electron followed the gradient poorly. In a few test crystals an s electron was worth about −19 mm/s of shift, and a p electron +1."]}, "run_times": {"this_property": ["r²SCAN+rVV10 single point with electric field gradients (10 atoms, 144 k-points): 69 s on 4 vCPUs (Intel Xeon).", "r²SCAN+rVV10 single point (10 atoms, 144 k-points): 76 s on 4 vCPUs (Intel Xeon).", "Together these used 9.7 vCPU-minutes."]}}